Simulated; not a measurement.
{"title": "Diffusion of Ni through IrAl, by Ir vacancies", "series": ["Guests in IrAl, on the Ir site", "Ni in intermetallic compounds, on a host atom's site"], "method": "Plane-wave PAW DFT in our DFT code, in a neutral periodic cell of the ideal crystal, of fixed size, at 0 K, with no zero-point energy or spin–orbit coupling. The learned potential PET-OMat-S 1.0 proposed starting structures, and gives none of the values. r²SCAN relaxed them with quicker settings: a 2×2×2 k-mesh, a smearing of 0.2 eV, coarser grids, larger cores for a host's late metals, and plane waves that fade out around 390 eV. r²SCAN's energies are single points at those structures, on a 5×5×5 mesh (interpolated from a coarser one) with that cutoff at 570 eV and a search for lower electronic and magnetic states, and are extrapolated from a smearing of 0.1 eV to none. PBEsol, RPBE and optB86b-vdW gave single points on the coarse mesh, with spin only where r²SCAN has moments and with those structures stretched to each one's own lattice, and take r²SCAN's correction for the mesh.", "search": "The potential found 7 forms and tried 26 paths between them. r²SCAN then made 6 relaxations, screened the saddles that could matter by single points, and made 5 climbing-image elastic bands, from bent starts. No saddle's vibrations were calculated. The search allows one vacancy, within 5.4 Å of the guest, and at most one host atom on a wrong site, so it leaves out clusters of vacancies. This is diffusion through the perfect lattice, while in a real film grain boundaries are often much faster.", "definitions": "The migration barrier is the highest saddle of the lowest path found on which the guest can travel without end, over the defect's lowest form. The pair has to travel as a whole, so the vacancy must also get round the guest, or leave it and come back. A binding energy is positive where the two attract. The activation energies are the highest saddle over the lone guest on its site, with and without the cost of making the vacancy, and hold at low temperature while few guests are paired. But where a vacancy costs less than the binding energy, most guests on these sites are paired in equilibrium, so the one with equilibrium vacancies counts from the pair, and equals the migration barrier. Clusters aren't allowed for. A guest that prefers another sort of site has to pay that difference too. A removed host atom joins its own pure element (face-centred cubic Ir; face-centred cubic Al), so energies for different sites aren't for one equilibrium. A relaxation volume is by how much the defect would swell a free crystal, and directions are on the conventional cell's three axes.", "known_errors": "Against measurements, the main method's activation energies with equilibrium vacancies, taken at a pure element's chemical potential or midway between the two and not at these records' narrower limits, were 51% off on average (2.25 eV, and at worst 101% too high, for Mo in MoSi₂) for 10 cases in TiC, ZrC, NbC, NiAl, MoSi₂, TiSi₂, CoSi₂ and TiN, and 9 were too high. That misses our mark for the values. The other functionals erred alike. The cell's size and the search's limits explain a part. The rest, which wasn't tested, is probably that real samples are off stoichiometry, and diffuse by clusters of defects or along boundaries. So diffusion in a real film may be many decades faster. The barrier wasn't checked apart from the other terms. In tests, a final mesh 1.6 times as dense moved 9 barriers by 0.01 eV on average (0.4% of their size, and 0.03 eV at most), and 21 vacancies' formation energies by 0.03 eV on average (1.4% of their size, and 0.13 eV at most). Cells of twice the size moved 14 barriers by 0.09 eV on average (3.0% of their size, and 0.39 eV at most), and 12 vacancies' formation energies by 0.07 eV on average (2.3% of their size, and 0.29 eV at most). VASP in our DFT code's place moved 7 barriers by 0.01 eV on average (0.3% of their size, and 0.02 eV at most), and 4 vacancies' formation energies by 0.01 eV on average (0.3% of their size, and 0.02 eV at most). The search can miss a lower path or form. Of 53 routes that a test searched again, twice as hard and with other potentials, 4 ended with a saddle or a resting form over 0.1 eV lower, and 2 with one that much higher, by up to 23% of the barrier. Binding energies are less sure in proportion. The denser mesh moved 7 of them by 0.03 eV on average (9% of their size, and 0.06 eV at most), and the larger cells moved 10 by 0.04 eV (10%, and 0.14 eV at most).", "doubts": ["Some of these results are doubtful; see the notes after them."], "host": {"name": "IrAl", "structure": "CsCl type", "space_group": "Pm-3m (221)", "r²SCAN lattice constants, Å": [2.994, 2.994, 2.994], "r²SCAN bulk modulus, GPa": 250, "supercell": "108 sites, at least 12.7 Å from their images", "formation energy, eV per atom": {"r²SCAN": -1.04, "PBEsol": -0.93, "RPBE": -0.92, "optB86b-vdW": -0.93}, "r²SCAN mean Bader charges, e": {"Ir": -2.33, "Al": 2.33}}, "values": {"migration barrier, eV": {"r²SCAN": 4.7, "PBEsol": 4.38, "RPBE": 4.07, "optB86b-vdW": 4.15}, "vacancy's formation energy, eV": {"against pure Ir": {"r²SCAN": 0.61, "PBEsol": 0.62, "RPBE": 0.56, "optB86b-vdW": 0.57}}, "binding energy of the lowest pair, eV": {"r²SCAN": -0.17, "PBEsol": -0.16, "RPBE": -0.13, "optB86b-vdW": -0.14}, "activation energy at a fixed concentration of vacancies, eV": {"r²SCAN": 4.86, "PBEsol": 4.55, "RPBE": 4.2, "optB86b-vdW": 4.29}, "r²SCAN binding energy of a pair 5.19 Å apart, eV": -0.21, "the path's highest hop that moves the guest": {"in which": "the guest moves 2.1 Å and an atom of Al moves 2.06 Å", "its top over the lowest pair, eV": {"r²SCAN": 2.53, "PBEsol": 2.45, "RPBE": 2.33, "optB86b-vdW": 2.4}}, "directions": "That barrier is for travel in all three dimensions.", "agreement": "r²SCAN, PBEsol, RPBE and optB86b-vdW put the migration barrier from 4.07 to 4.70 eV, a spread of 13% of r²SCAN's value."}, "rates": {"about": "Each is log₁₀ of a rate in s⁻¹, as ν exp(−E/kT) with that functional's energy. ν is 3.6 THz, the frequency in a sine-shaped well of the limiting hop's r²SCAN height, length and mass. That leaves out the entropy and the number of equivalent hops, which can add two or more decades, and an error of 0.1 eV is 0.75 decades at 400 °C.", "one pair's passages over the highest saddle": {"100 °C": {"r²SCAN": -50.9, "PBEsol": -46.6, "RPBE": -42.5, "optB86b-vdW": -43.5}, "400 °C": {"r²SCAN": -22.6, "PBEsol": -20.3, "RPBE": -17.9, "optB86b-vdW": -18.5}, "800 °C": {"r²SCAN": -9.5, "PBEsol": -8.0, "RPBE": -6.6, "optB86b-vdW": -6.9}}}, "the lowest form, in r²SCAN": {"form": "The guest is on a site of Ir, 0.03 Å from its centre. Empty site: Ir (4.2 Å from the guest).", "guest's nearest atoms' distances, Å": {"Al": [2.53, 2.54, 2.54, 2.54, 2.56, 2.56, 2.57, 2.57], "Ir": [2.98, 2.99, 2.99, 2.99, 3.02, 3.02]}, "guest's Bader charge, e": -0.87, "guest's Bader volume, Å³": 14.8, "guest's moment, μB": 0.61, "relaxation volume, Å³": -7.7, "atoms around the guest (x y z from it, Å)": "Al 1.45 1.46 -1.48; Al 1.45 -1.46 -1.48; Al -1.48 1.46 1.45; Al -1.48 -1.46 1.45; Al -1.49 1.46 -1.48; Al -1.49 -1.46 -1.48; Al 1.53 -1.40 1.53; Al 1.53 1.40 1.53; Ir -0.05 0.00 2.98; Ir 2.98 0.00 -0.05; Ir -0.01 -2.99 -0.01; Ir -0.01 2.99 -0.01; Ir -0.02 0.00 -3.02; Ir -3.02 0.00 -0.02"}, "the highest saddle, in r²SCAN": {"on a hop in which": "an atom of Ir moves 3.04 Å", "guest's nearest atoms' distances, Å": {"Al": [2.28, 2.31, 2.43, 2.43, 2.51, 2.66, 2.73, 2.74], "Ir": [2.77, 2.86, 2.86]}, "guest's Bader charge, e": -1.33, "guest's Bader volume, Å³": 15.5, "guest's moment, μB": 0.0, "relaxation volume, Å³": -0.6, "atoms around the guest (x y z from it, Å)": "Al -1.17 1.55 1.18; Al 1.36 -1.28 -1.36; Al -1.66 -1.22 -1.29; Al 1.29 -1.21 1.66; Al 1.29 1.72 -1.29; Al -1.71 -1.11 1.71; Al -1.62 1.73 -1.37; Al 1.37 1.73 1.62; Ir -0.19 -2.75 0.19; Ir -0.17 0.25 -2.84; Ir 2.84 0.25 0.17; Ir -3.19 0.30 0.15; Ir -0.14 0.29 3.19; Ir -0.12 3.38 0.12"}, "path": {"about": "Energies here are r²SCAN's with the quicker settings, over form A, which is the lowest with the final ones. These hops can be repeated without end, and each round advances the guest by 2.12 Å along [1 -1 0] on average.", "forms": {"A": {"energy, eV": 0.0, "form": "The guest is on a site of Ir, 0.03 Å from its centre. Empty site: Ir (4.2 Å from the guest)."}, "B": {"energy, eV": 0.05, "form": "The guest is on a site of Ir, 0.04 Å from its centre. Empty site: Ir (5.1 Å from the guest)."}, "C": {"energy, eV": 2.53, "form": "The guest is on a site of Al, 0.47 Å from its centre. Empty or shared site: Ir (2.1 Å from the guest). An atom of Al (2.4 Å from the guest) stands on a site of Ir."}}, "hops": [{"from": "A", "to": "B", "in which": "an atom of Ir moves 3.04 Å", "top, eV": 4.65}, {"from": "B", "to": "A", "in which": "an atom of Ir moves 3.04 Å", "top, eV": 4.65}, {"from": "A", "to": "C", "in which": "the guest moves 2.1 Å and an atom of Al moves 2.06 Å", "top, eV": 2.53}, {"from": "C", "to": "C", "in which": "an atom of Al moves 2.22 Å and an atom of Al moves 2.22 Å", "top, eV": 3.21}, {"from": "C", "to": "A", "in which": "the guest moves 2.1 Å and an atom of Al moves 2.06 Å", "top, eV": 2.53}]}, "notes_on_the_results": {"doubts": ["In r²SCAN this ideal crystal would gain by forming vacancies at any chemical potentials, so a real one probably differs from it, and nothing is given for an equilibrium.", "In r²SCAN the guest and a vacancy on the Ir sites still repel by 0.21 eV when 5.19 Å apart. If that comes from the cell's size, that site's solution, binding and activation energies are off by up to as much.", "A host atom's hop limits the path, and atoms can take wrong sites well under its top. Cycles with two host atoms on wrong sites weren't tried, so the barrier is an upper bound."]}, "run_times": ["r²SCAN relaxation of the perfect supercell, in our DFT code (108 atoms): 48 s on 16 vCPUs (AMD EPYC).", "r²SCAN single points at the full cutoff, on the fine mesh with a search for lower electronic states, and on the coarse mesh, in our DFT code, 7 runs (107 to 108 atoms): 31 to 39 s each on one H100.", "single points in PBEsol, RPBE, optB86b-vdW, in our DFT code, 4 runs (107 to 108 atoms): 11 to 96 s each on one H100.", "relaxations of a reference crystal or molecule in each functional, in our DFT code, 8 runs (1 to 2 atoms): 6 to 21 s each on 8 vCPUs (AMD EPYC).", "a search for forms and paths with the learned potential PET-OMat-S 1.0, which only proposes structures (107 atoms): 369 s on 8 vCPUs (AMD EPYC).", "a stretch of the search for the lowest path, which is many r²SCAN relaxations and elastic bands, in our DFT code (107 atoms): 181 s on one H100.", "a search for single sites' forms with the learned potential PET-OMat-S 1.0, which only proposes structures, 2 runs (107 to 108 atoms): 45 to 259 s each on 4 vCPUs (Intel Xeon).", "r²SCAN relaxations of one site, in our DFT code, 2 runs (107 to 108 atoms): 35 to 331 s each on 8 vCPUs (AMD EPYC, Intel Xeon 6975P-C)."]}